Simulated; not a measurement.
{"material": "KNbO₃/LaGa₀.₂₅Sc₀.₇₅O₃ on PrScO₃(001)", "family": "junctions of perovskite oxides", "design": {"substrate": "PrScO3", "face": "001", "first": "KNbO3", "second": "LaGa0.25Sc0.75O3"}, "junction": "KNbO₃/LaGa₀.₂₅Sc₀.₇₅O₃ on PrScO₃(001)", "structure": "perovskite", "substrate": "PrScO₃", "face": "(001)", "method": {"program": "dft", "version": "0.2.0 for most permittivities and relaxations of superlattices", "settings": "PAW at 520 eV. Each layer is relaxed in r²SCAN as a strained bulk crystal. Its band edges are those of a dielectric-dependent hybrid, which is PBE0 with its share of exact exchange set once to the inverse of the layer's electronic permittivity in r²SCAN. r²SCAN adds the shifts from a finer k-mesh and from spin–orbit coupling. The potentials at the atoms of an r²SCAN superlattice line up the two layers, whose middles are held while the interfaces relax, and the barriers are the mean of its two interfaces'."}, "check_against_measurements": {"summary": "The barrier for holes was compared with five measured junctions (Schafranek et al., 2011; Treske et al., 2015; Baniecki et al., 2017; Kim et al., 2019; Hoffmann et al., 2026), which are too few for a verdict. Two of the five are photoemission values that their authors think 0.3 and 0.4 eV too small, and two more junctions were left out since laboratories disagree. Its mean error was 0.58 eV in a value, more than the measured values' mean size of 0.34 eV, and 0.43 eV in a change between two junctions, which beats predicting no change (0.73 eV) only through one of the five. Two barriers calculated as 1.1 eV were measured as 0.16 and 0.30 eV, and one calculated as −0.54 eV as 0.15 eV. HSE06, which hadn't been chosen beforehand, did better on the same five, with 0.37 eV in a value and 0.16 eV in a change. The barrier for electrons did worse than predicting no change, with a mean error of 1.2 eV on six junctions, whose values were derived from valence offsets and gaps, or from tunnelling fits that their authors call underestimates (Kim et al., 2017 and 2019; Cho et al., 2021). Alloys and the gaps are unchecked.", "properties": {"barrier for holes": {"bar": "missed, with too few cases, an error in a change of 0.43 eV, against a bar of 0.35 and 0.73 for predicting no change, and an error in a value of 0.58 eV, against a bar of 0.17", "least_change_taken_as_resolved": "0.75 eV"}}, "failed": {"barrier for electrons": "an error in a change of 0.83 eV, against a bar of 0.13 and 0.27 for predicting no change"}}, "warnings": "An alloy is one small ordered cell, the interfaces are undoped, and the atoms don't vibrate. Whether a layer could be grown, or would relax its strain, separate or take another structure, is untested. Each bulk layer keeps a centre of inversion, so a ferroelectric is calculated unpolarised. The superlattice's free planes can polarise. In five junctions with a titanate, barring their moves in the plane changed the r²SCAN line-up by up to 0.05 eV. Relaxed in the DFT code's r²SCAN, eleven alloys' lattice constants lay from 0.1% below to 0.8% above the interpolated ones, so an alloy's strains can be out by that much. Two B cations in equal amounts are in rock-salt order, whose gap may be far from a random alloy's. The layers share an AO plane at one interface and a BO₂ plane at the other, and the barriers are the mean of the two. Those planes leave no charge even where the cations' valences differ, so any electron gas is left out.", "definitions": "The barrier for electrons is the second layer's conduction edge less the first's, and that for holes is the first's valence edge less the second's. Of the four methods, the last is the result, and the only one that the check against measurements speaks of. The substrate only sets the lattice in the plane. Strain is positive under tension, against a lattice that in an alloy is interpolated linearly between calculated ones.", "barriers_from_the_first_layer_into_the_second_eV": {"r²SCAN": {"electrons": 2.733, "holes": -0.01}, "HSE06": {"electrons": 3.214, "holes": 0.001}, "dielectric-dependent hybrid": {"electrons": 3.265, "holes": 0.247}, "that hybrid with spin–orbit coupling": {"electrons": 3.309, "holes": 0.24}}, "calculated_alignment": "straddling (type I)", "layers": [{"material": "KNbO₃", "is_an_ordered_model_of_an_alloy": false, "strains_along_the_cell_vectors_in_the_plane_percent": [0.99, 0.99], "principal_strains_in_the_plane_percent": [0.99, 0.99], "strain_along_the_growth_percent": -0.37, "mean_bonds_A": {"Nb–O": 2.009}, "mean_B_O_B_angles_degrees": {"in the plane": 180.0, "across the plane": 180.0}, "electronic_permittivity_r2scan": 5.79, "share_of_exact_exchange": 0.173, "orbitals_of_the_edges_r2scan": {"valence": {"O 2p": 1.0}, "conduction": {"Nb 4d": 1.0}}, "gap_eV": {"r²SCAN": 1.885, "HSE06": 2.759, "dielectric-dependent hybrid": 2.859, "that hybrid with spin–orbit coupling": 2.821}, "structure_before_relaxing_A": {"symbols": ["O", "O", "O", "O", "O", "O", "O", "O", "O", "O", "O", "O", "Nb", "Nb", "Nb", "Nb", "K", "K", "K", "K"], "cell": [[5.708, 0.0, 0.0], [0.0, 5.708, 0.0], [0.0, 0.0, 7.944863]], "positions": [[1.2843, 1.5697, -0.19865], [4.1383, 1.2843, 0.19865], [1.5697, 4.4237, -0.19865], [4.4237, 4.1383, 0.19865], [0.285359, 0.0, 1.986216], [2.568641, 2.854, 1.986216], [1.2843, 1.5697, 4.171081], [4.1383, 1.2843, 3.773782], [1.5697, 4.4237, 4.171081], [4.4237, 4.1383, 3.773782], [-0.285359, 0.0, 5.958647], [3.139359, 2.854, 5.958647], [0.0, 0.0, 0.0], [2.854, 2.854, 0.0], [0.0, 0.0, 3.972431], [2.854, 2.854, 3.972431], [2.854, 0.0, 1.986216], [0.0, 2.854, 1.986216], [2.854, 0.0, 5.958647], [0.0, 2.854, 5.958647]]}, "structure_after_relaxing_A": {"symbols": ["O", "O", "O", "O", "O", "O", "O", "O", "O", "O", "O", "O", "Nb", "Nb", "Nb", "Nb", "K", "K", "K", "K"], "cell": [[5.708, 0.0, 0.0], [0.0, 5.708, 0.0], [0.0, 0.0, 7.962785]], "positions": [[1.42703, 1.426978, 7.962469], [4.28103, 1.427022, 0.000316], [1.42697, 4.280978, 7.962469], [4.28097, 4.281022, 0.000316], [0.000495, -8.2e-05, 1.990696], [2.853505, 2.853918, 1.990696], [1.42703, 1.426978, 3.981708], [4.28103, 1.427022, 3.981076], [1.42697, 4.280978, 3.981708], [4.28097, 4.281022, 3.981076], [5.707505, 8.2e-05, 5.972088], [2.854495, 2.854082, 5.972088], [-0.0, 0.0, 0.0], [2.854, 2.854, 0.0], [-0.0, -0.0, 3.981392], [2.854, 2.854, 3.981392], [2.854011, -2.2e-05, 1.990696], [-1.1e-05, 2.853978, 1.990696], [2.853989, 2.2e-05, 5.972088], [1.1e-05, 2.854022, 5.972088]]}}, {"material": "LaGa₀.₂₅Sc₀.₇₅O₃", "is_an_ordered_model_of_an_alloy": true, "strains_along_the_cell_vectors_in_the_plane_percent": [0.55, 0.55], "principal_strains_in_the_plane_percent": [0.55, 0.55], "strain_along_the_growth_percent": -0.44, "mean_bonds_A": {"Ga–O": 2.022, "Sc–O": 2.097}, "mean_B_O_B_angles_degrees": {"in the plane": 151.6, "across the plane": 149.6}, "electronic_permittivity_r2scan": 4.64, "share_of_exact_exchange": 0.216, "orbitals_of_the_edges_r2scan": {"valence": {"O 2p": 0.971, "La 5p": 0.009, "La 5d": 0.011}, "conduction": {"O 2p": 0.032, "Sc 3d": 0.558, "La 5d": 0.106, "La 4f": 0.302}}, "gap_eV": {"r²SCAN": 4.608, "HSE06": 5.973, "dielectric-dependent hybrid": 6.372, "that hybrid with spin–orbit coupling": 6.37}, "structure_before_relaxing_A": {"symbols": ["O", "O", "O", "O", "O", "O", "O", "O", "O", "O", "O", "O", "Ga", "Sc", "Sc", "Sc", "La", "La", "La", "La"], "cell": [[5.708, 0.0, 0.0], [0.0, 5.708, 0.0], [0.0, 0.0, 8.001812]], "positions": [[1.2843, 1.5697, -0.200058], [4.1383, 1.2843, 0.200058], [1.5697, 4.4237, -0.200058], [4.4237, 4.1383, 0.200058], [0.285383, 0.0, 2.000453], [2.568617, 2.854, 2.000453], [1.2843, 1.5697, 4.200963], [4.1383, 1.2843, 3.800848], [1.5697, 4.4237, 4.200963], [4.4237, 4.1383, 3.800848], [-0.285383, 0.0, 6.001359], [3.139383, 2.854, 6.001359], [0.0, 0.0, 0.0], [2.854, 2.854, 0.0], [0.0, 0.0, 4.000906], [2.854, 2.854, 4.000906], [2.854, 0.0, 2.000453], [0.0, 2.854, 2.000453], [2.854, 0.0, 6.001359], [0.0, 2.854, 6.001359]]}, "structure_after_relaxing_A": {"symbols": ["O", "O", "O", "O", "O", "O", "O", "O", "O", "O", "O", "O", "Ga", "Sc", "Sc", "Sc", "La", "La", "La", "La"], "cell": [[5.708, 0.0, 0.0], [0.0, 5.708, 0.0], [0.01318, -0.0207, 7.99272]], "positions": [[1.207031, 1.582182, 7.620506], [4.121854, 1.193899, 0.381982], [1.599327, 4.493401, 7.610737], [4.514149, 4.105118, 0.372214], [0.51969, 0.133206, 1.937576], [2.329007, 3.005991, 1.990911], [1.162773, 1.688843, 4.383079], [4.019354, 1.140114, 3.59465], [1.701826, 4.547186, 4.39807], [4.558407, 3.998457, 3.609641], [5.201491, -0.153906, 6.055143], [3.392174, 2.681309, 6.001809], [0.0, 0.0, 0.0], [2.854, 2.854, 0.0], [0.00659, -0.01035, 3.99636], [2.86059, 2.84365, 3.99636], [2.90965, -0.210977, 1.96887], [-0.036946, 2.622697, 1.963103], [2.81153, 0.190278, 6.02385], [0.050126, 3.064603, 6.029617]]}}], "superlattice": {"thicknesses_A": {"KNbO₃": 21.9, "LaGa₀.₂₅Sc₀.₇₅O₃": 26.0}, "atoms_held": [1, 3, 6, 8, 11, 14, 17, 20, 23, 26, 29, 31, 34, 36, 39, 42, 45, 48, 51, 53, 56, 59, 63, 66, 70, 73, 76, 79, 82, 85, 89, 92, 95, 98, 102, 105, 108, 111, 115, 118], "structure_before_relaxing_A": {"symbols": ["O", "O", "O", "O", "O", "O", "O", "O", "O", "O", "O", "O", "O", "O", "O", "O", "O", "O", "O", "O", "O", "O", "O", "O", "O", "O", "O", "O", "O", "O", "O", "O", "O", "Nb", "Nb", "Nb", "Nb", "Nb", "Nb", "Nb", "Nb", "Nb", "Nb", "Nb", "K", "K", "K", "K", "K", "K", "K", "K", "K", "K", "K", "O", "O", "O", "O", "O", "O", "O", "O", "O", "O", "O", "O", "O", "O", "O", "O", "O", "O", "O", "O", "O", "O", "O", "O", "O", "O", "O", "O", "O", "O", "O", "O", "O", "O", "O", "O", "O", "O", "O", "Ga", "Ga", "Ga", "Sc", "Sc", "Sc", "Sc", "Sc", "Sc", "Sc", "Sc", "Sc", "Sc", "La", "La", "La", "La", "La", "La", "La", "La", "La", "La", "La", "La", "La"], "cell": [[5.708, 0.0, 0.0], [0.0, 5.708, 0.0], [0.042835, -0.067275, 47.873999]], "positions": [[1.469865, 1.359703, 47.873683], [1.42703, 1.426978, 7.962469], [1.42703, 1.426978, 15.925254], [4.28103, 1.427022, 7.963101], [4.28103, 1.427022, 15.925886], [1.469805, 4.213703, 47.873683], [1.42697, 4.280978, 7.962469], [1.42697, 4.280978, 15.925254], [4.28097, 4.281022, 7.963101], [4.28097, 4.281022, 15.925886], [5.708495, -8.2e-05, 1.990696], [5.708495, -8.2e-05, 9.953481], [5.708495, -8.2e-05, 17.916266], [2.853505, 2.853918, 1.990696], [2.853505, 2.853918, 9.953481], [2.853505, 2.853918, 17.916266], [1.42703, 1.426978, 3.981708], [1.42703, 1.426978, 11.944493], [1.42703, 1.426978, 19.907278], [4.28103, 1.427022, 3.981076], [4.28103, 1.427022, 11.943861], [4.28103, 1.427022, 19.906646], [1.42697, 4.280978, 3.981708], [1.42697, 4.280978, 11.944493], [1.42697, 4.280978, 19.907278], [4.28097, 4.281022, 3.981076], [4.28097, 4.281022, 11.943861], [4.28097, 4.281022, 19.906646], [5.707505, 8.2e-05, 5.972088], [5.707505, 8.2e-05, 13.934873], [2.854495, 2.854082, 5.972088], [2.854495, 2.854082, 13.934873], [2.854495, 2.854082, 21.897658], [0.0, 0.0, 0.0], [5.708, 0.0, 7.962785], [5.708, 0.0, 15.92557], [2.854, 2.854, 7.962785], [2.854, 2.854, 15.92557], [5.708, 0.0, 3.981392], [5.708, 0.0, 11.944177], [5.708, 0.0, 19.906962], [2.854, 2.854, 3.981392], [2.854, 2.854, 11.944177], [2.854, 2.854, 19.906962], [2.854011, -2.2e-05, 1.990696], [2.854011, -2.2e-05, 9.953481], [2.854011, -2.2e-05, 17.916266], [5.707989, 2.853978, 1.990696], [5.707989, 2.853978, 9.953481], [5.707989, 2.853978, 17.916266], [2.853989, 2.2e-05, 5.972088], [2.853989, 2.2e-05, 13.934873], [5.708011, 2.854022, 5.972088], [5.708011, 2.854022, 13.934873], [5.708011, 2.854022, 21.897658], [1.197146, 1.597707, 23.523625], [1.210326, 1.577007, 31.516345], [1.223506, 1.556307, 39.509065], [4.125149, 1.188724, 24.277821], [4.138329, 1.168024, 32.270541], [4.151509, 1.147324, 40.263261], [4.121854, 1.193899, 0.381982], [1.589442, 4.508926, 23.513856], [1.602622, 4.488226, 31.506576], [1.615802, 4.467526, 39.499296], [4.517444, 4.099943, 24.268053], [4.530624, 4.079243, 32.260773], [4.543804, 4.058543, 40.253493], [4.514149, 4.105118, 0.372214], [0.522985, 0.128031, 25.833415], [0.536165, 0.107331, 33.826135], [0.549345, 0.086631, 41.818855], [2.332302, 3.000816, 25.88675], [2.345482, 2.980116, 33.87947], [2.358662, 2.959416, 41.87219], [1.166068, 1.683668, 28.278918], [1.179248, 1.662968, 36.271638], [1.192428, 1.642268, 44.264358], [4.022649, 1.134939, 27.490489], [4.035829, 1.114239, 35.483209], [4.049009, 1.093539, 43.475929], [1.705121, 4.542011, 28.293909], [1.718301, 4.521311, 36.286629], [1.731481, 4.500611, 44.279349], [4.561702, 3.993282, 27.50548], [4.574882, 3.972582, 35.4982], [4.588062, 3.951882, 43.49092], [5.191606, 5.569619, 21.958262], [5.204786, 5.548919, 29.950982], [5.217966, 5.528219, 37.943702], [5.231146, 5.507519, 45.936422], [3.395469, 2.676134, 29.897648], [3.408649, 2.655434, 37.890368], [3.421829, 2.634734, 45.883088], [5.711295, -0.005175, 23.895839], [5.724475, -0.025875, 31.888559], [5.737655, -0.046575, 39.881279], [2.857295, 2.848825, 23.895839], [2.870475, 2.828125, 31.888559], [2.883655, 2.807425, 39.881279], [2.854, 2.854, 0.0], [5.717885, -0.015525, 27.892199], [5.731065, -0.036225, 35.884919], [5.744245, -0.056925, 43.877639], [2.863885, 2.838475, 27.892199], [2.877065, 2.817775, 35.884919], [2.890245, 2.797075, 43.877639], [2.912945, 5.491848, 25.864709], [2.926125, 5.471148, 33.857429], [2.939305, 5.450448, 41.850149], [5.674349, 2.617522, 25.858942], [5.687529, 2.596822, 33.851662], [5.700709, 2.576122, 41.844382], [2.801645, 0.205803, 21.926969], [2.814825, 0.185103, 29.919689], [2.828005, 0.164403, 37.912409], [2.841185, 0.143703, 45.905129], [0.053421, 3.059428, 29.925456], [0.066601, 3.038728, 37.918176], [0.079781, 3.018028, 45.910896]]}, "structure_after_relaxing_A": {"symbols": ["O", "O", "O", "O", "O", "O", "O", "O", "O", "O", "O", "O", "O", "O", "O", "O", "O", "O", "O", "O", "O", "O", "O", "O", "O", "O", "O", "O", "O", "O", "O", "O", "O", "Nb", "Nb", "Nb", "Nb", "Nb", "Nb", "Nb", "Nb", "Nb", "Nb", "Nb", "K", "K", "K", "K", "K", "K", "K", "K", "K", "K", "K", "O", "O", "O", "O", "O", "O", "O", "O", "O", "O", "O", "O", "O", "O", "O", "O", "O", "O", "O", "O", "O", "O", "O", "O", "O", "O", "O", "O", "O", "O", "O", "O", "O", "O", "O", "O", "O", "O", "O", "Ga", "Ga", "Ga", "Sc", "Sc", "Sc", "Sc", "Sc", "Sc", "Sc", "Sc", "Sc", "Sc", "La", "La", "La", "La", "La", "La", "La", "La", "La", "La", "La", "La", "La"], "cell": [[5.708, 0.0, 0.0], [0.0, 5.708, 0.0], [0.042835, -0.067275, 47.873999]], "positions": [[1.361022, 1.391647, 47.459935], [1.42703, 1.426978, 7.962469], [1.384107, 1.415546, 15.91367], [4.28103, 1.427022, 7.963101], [4.240422, 1.44042, 15.947741], [1.485241, 4.342442, 47.452526], [1.42697, 4.280978, 7.962469], [1.388489, 4.287257, 15.909672], [4.28097, 4.281022, 7.963101], [4.234375, 4.266248, 15.950057], [5.842075, 0.009008, 1.958135], [5.708495, -8.2e-05, 9.953481], [5.743871, -0.027849, 17.92215], [2.71464, 2.862454, 2.078179], [2.853505, 2.853918, 9.953481], [2.758522, 2.829007, 17.917713], [1.394428, 1.408699, 4.038691], [1.42703, 1.426978, 11.944493], [1.450733, 1.342475, 20.056386], [4.266768, 1.435875, 3.95466], [4.28103, 1.427022, 11.943861], [4.266119, 1.37629, 19.80936], [1.392105, 4.305974, 4.039147], [1.42697, 4.280978, 11.944493], [1.481888, 4.296389, 20.067344], [4.265241, 4.283643, 3.955842], [4.28097, 4.281022, 11.943861], [4.267771, 4.259642, 19.845304], [5.673074, 0.002928, 5.981011], [5.707505, 8.2e-05, 13.934873], [2.847711, 2.856228, 5.994984], [2.854495, 2.854082, 13.934873], [3.052164, 2.700846, 21.79371], [-0.055162, 0.035689, 0.046286], [5.708, -0.0, 7.962785], [5.85681, 0.000208, 15.93615], [2.854, 2.854, 7.962785], [2.991459, 2.855091, 15.918211], [5.86774, 0.003969, 4.035452], [5.708, 0.0, 11.944177], [5.677877, 0.132878, 19.94656], [3.009329, 2.858394, 3.957026], [2.854, 2.854, 11.944177], [2.871493, 2.998427, 19.899258], [2.902514, 0.005221, 2.024117], [2.854011, -2.2e-05, 9.953481], [2.879606, 0.032975, 17.893155], [5.736306, 2.86194, 2.01824], [5.707989, 2.853978, 9.953481], [5.742643, 2.883352, 17.909834], [2.897989, 0.002088, 5.997823], [2.853989, 2.2e-05, 13.934873], [5.741723, 2.855944, 6.000574], [5.708011, 2.854022, 13.934873], [5.727428, 2.936312, 21.989789], [1.389399, 1.443208, 23.68055], [1.210326, 1.577007, 31.516345], [1.22337, 1.554447, 39.503113], [4.204628, 1.21722, 24.143833], [4.138329, 1.168024, 32.270541], [4.149224, 1.149293, 40.253723], [4.273795, 1.351434, 0.034492], [1.668975, 4.537357, 23.594285], [1.602622, 4.488226, 31.506576], [1.612133, 4.464431, 39.491419], [4.489727, 4.188823, 24.230399], [4.530624, 4.079243, 32.260773], [4.536738, 4.060212, 40.244887], [4.391609, 4.26534, 0.025644], [0.498215, 0.106386, 25.868091], [0.536165, 0.107331, 33.826135], [0.535191, 0.078112, 41.784223], [2.363328, 3.018999, 25.879926], [2.345482, 2.980116, 33.87947], [2.360137, 2.959465, 41.849364], [1.174347, 1.696967, 28.265554], [1.179248, 1.662968, 36.271638], [1.14371, 1.675414, 44.190711], [4.026864, 1.144737, 27.470587], [4.035829, 1.114239, 35.483209], [4.016262, 1.060165, 43.488749], [1.722218, 4.556068, 28.29249], [1.718301, 4.521311, 36.286629], [1.776197, 4.545058, 44.202613], [4.595452, 3.97719, 27.505615], [4.574882, 3.972582, 35.4982], [4.618009, 3.90921, 43.50905], [5.413659, 5.687571, 21.850087], [5.205283, 5.55427, 29.952208], [5.217966, 5.528219, 37.943702], [5.307648, 5.558076, 45.843198], [3.399782, 2.678774, 29.896501], [3.408649, 2.655434, 37.890368], [3.331917, 2.662444, 45.843715], [5.785841, -0.033862, 23.936003], [5.724475, -0.025875, 31.888559], [5.73119, -0.047398, 39.861576], [2.852894, 2.86242, 23.897394], [2.870475, 2.828125, 31.888559], [2.883315, 2.806647, 39.866777], [2.847764, 2.903552, 0.01637], [5.718263, -0.006218, 27.89236], [5.731065, -0.036225, 35.884919], [5.759193, -0.073048, 43.816207], [2.879927, 2.855271, 27.888232], [2.877065, 2.817775, 35.884919], [2.867738, 2.790277, 43.848804], [2.90498, 5.537277, 25.831333], [2.926125, 5.471148, 33.857429], [2.928892, 5.444878, 41.828768], [5.693629, 2.645132, 25.821332], [5.687529, 2.596822, 33.851662], [5.702219, 2.571093, 41.822462], [2.844307, 0.183773, 22.084568], [2.814016, 0.192698, 29.916778], [2.828005, 0.164403, 37.912409], [2.881499, 0.106995, 45.863887], [0.059634, 3.064749, 29.911753], [0.066601, 3.038728, 37.918176], [0.006281, 2.94071, 45.868952]]}}, "run_times": ["r²SCAN relaxation of a strained layer in the DFT code, 4 runs (20 atoms): 18 to 137 s each on 16 vCPUs (AMD EPYC, Intel Xeon).", "r²SCAN bands and permittivity of a strained layer in the DFT code, 2 runs (20 atoms): 55 to 142 s each on 16 vCPUs (AMD EPYC).", "r²SCAN, HSE06, dielectric-dependent hybrid and spin–orbit levels of a strained layer in the DFT code, 2 runs (20 atoms): 91 to 624 s each on 16 vCPUs (AMD EPYC, Intel Xeon).", "r²SCAN relaxation of the superlattice (120 atoms): 326 s on 16 vCPUs (AMD EPYC)."]}